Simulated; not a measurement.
{"formula": "NbNi5", "space_group": "F-43m", "property": "magnetic ground state among collinear orders", "method": {"name": "r²SCAN", "program": "dft", "known_error": "On metals of V to Ni other than oxides and halides in our tests, it told rightly whether a magnet has a net moment or is an antiferromagnet in 82 of 96, made strong magnets' net moments 14% too large on average, and gave moments to 13 of 22 that have no magnetic order. Its competing phases and elements may have used one too. Put on one zero, their energies agreed within 0.13 meV per atom in nine of ten, but about one magnetic run in fifty ended in another state."}, "notes": ["The moments are spins alone, and a site's is that within a sphere whose radius is about 0.4 of its atom's shortest bond.", "A label such as Ni1 counts that element's sites, in the structure's order.", "Moments that are too large can reverse the polarisation's sign, as they do in iron.", "In our tests r²SCAN made most magnetic metals' net moments too large, a few by over half. A weak moment can be several times too large, and even a large one may not be real."], "caution": "Some of these results are doubtful; see the notes after them.", "structure": {"cell": {"a": 6.532}, "sites": [["Nb", "4a", 0, 0, 0], ["Ni", "4c", 0.25, 0.25, 0.25], ["Ni", "16e", 0.6243, 0.6243, 0.6243]], "relaxed_in": "r²SCAN", "starting_structure": "a calculated one from the Alexandria database"}, "values": {"magnetic_order": "ferromagnetic", "kind_of_order_is_decided_in_this_method": false, "net_moment_μB_per_formula_unit": 0.74, "magnetisation_T": 0.12, "site_moments_μB": {"Nb": -0.07, "Ni1": 0.07, "Ni2": 0.22}, "spin_polarisation_at_fermi_level_percent": -12, "list_of_orders": [{"order": "parallel spins", "energy_meV_per_magnetic_atom": 0}, {"order": "no moments", "energy_meV_per_magnetic_atom": 1.8}]}, "ground_state": {"method": "r²SCAN", "program": "dft", "energy_above_hull_meV_per_atom": 11}, "notes_on_the_results": {"notes": ["By their coarse meshes of k-points, the list's energies can be several meV off.", "The polarisation is averaged over about 0.1 eV, and is negative since it favours the minority spin.", "The magnetic order is undecided, since the lowest states are too close to rank with confidence. One of them has no moments, and the values are for another. DFT often gives a metal weak moments that the real one lacks, so this one's may not be real.", "This is the lowest state found from eight collinear starts. The list's distances and energies, per magnetic atom, are from rougher runs with fewer k-points, on the structure relaxed from parallel spins. With the full k-points, and relaxed only where that promised a gain, the best other state lies 0.2 meV per magnetic atom higher. The atoms that count as magnetic here are 4/5 of the Ni."]}}